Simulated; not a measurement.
{"material": "amorphous Al₀.₆La₀.₄O₁.₅ on 4H-SiC", "family": "amorphous insulators on GaN and silicon carbide", "design": {"channel": "4H-SiC", "host": "Al", "guest": "La", "share": 0.4, "nitrogen": 0}, "what": "one periodic stack of amorphous Al₀.₆La₀.₄O₁.₅ and 4H-SiC(0001), with two interfaces", "formula": "Al24La16C120H24O72Si120", "method": "Quenched from the melt with the learned potential PET-MAD, and partly relaxed in r²SCAN with the channel's inner planes held. The barriers use this stack's line-up, HSE06 edges for the channel, and dielectric-dependent PBE0 edges for the vibrating glass. The channel is two mirrored halves, whose backs are capped with hydrogen and face each other across a gap.", "check_against_measurements": {"summary": "Barriers for holes were compared with 18 photoemission values from three groups, mostly of simple oxides on GaN. A change of insulator within one group's values was 0.63 eV off, against 1.03 eV for predicting no change, but among the metal oxides alone it was hardly better than predicting no change. Barriers for electrons failed the same check (1.6 eV off, no better than no change), and oxynitrides, the interface's own dipole and the other properties are unchecked.", "properties": {"barrier for holes": {"bar": "missed, with an error in a change of 0.63 eV, where 0.5 was allowed and predicting no change gives 1.03", "least_change_taken_as_resolved": "0.65 eV"}}, "failed": {"barrier for electrons": "an error in a change of 1.63 eV, against a bar of 0.50 and 1.60 for predicting no change"}}, "known_limit": "Against 12 measured cases on GaN and SiC, ten of this method's conduction edges were within about 0.8 eV, as often high as low. MgO's was about 3 eV too low, and that of an oxide of Al and Ti 1.5 eV too high. So a change in the barrier for electrons between insulators was no better than predicting none.", "caveats": ["By our own rule, a cell is partly crystallised if its cations' strongest Bragg peak is over half a perfect crystal's. Glassy ones have 0.15 to 0.4 of it, and some lie between.", "The hybrid's gaps of these glasses can miss those of real films by about 2 eV either way. Silica's is 9.9 eV against a measured 8.9 (Afanas'ev and Stesmans, 2000), and MgO's barriers on GaN are 2.3 eV for holes and 0.1 for electrons, against a measured 1.2 and 2.8 (Supardan and colleagues, 2019)."], "against_photoemission": "This very pair wasn't compared. In the check's Al₂O₃ on 4H-SiC, the insulator's conduction edge over the channel's valence edge is 0.82 eV below one group's measured value, and the barrier for holes is 0.71 eV above one group's measured value. This design may miss by another amount.", "quench_ps": 13.8, "partly_crystallised": false, "strongest_bragg_peak_of_the_cations": 0.254, "barriers_ev": {"electrons": 1.079, "holes": 2.109}, "r2scan_gap_at_one_k_point_ev": 2.134, "largest_force_left_ev_angstrom": 0.179, "structure_from_learned_potential": {"lattice_angstrom": [[9.228, 5.328, 0.0], [-9.228, 5.328, 0.0], [0.0, 0.0, 45.684]], "sites_fractional": [["Si", 0.9987, 0.4948, 0.6008], ["Si", 0.1645, 0.8319, 0.5995], ["Si", 0.9956, 0.9982, 0.5973], ["Si", 0.1611, 0.3301, 0.6008], ["Si", 0.3305, 0.6668, 0.6009], ["Si", 0.328, 0.1629, 0.5967], ["Si", 0.4946, 0.4952, 0.6007], ["Si", 0.6612, 0.8329, 0.5987], ["Si", 0.5001, 0.003, 0.6008], ["Si", 0.6626, 0.3304, 0.5986], ["Si", 0.8312, 0.6677, 0.5999], ["Si", 0.8307, 0.1708, 0.601], ["C", 0.1622, 0.6643, 0.5869], ["C", 0.3316, 0.9976, 0.5858], ["C", 0.1627, 0.1651, 0.5855], ["C", 0.3297, 0.4979, 0.5873], ["C", 0.4965, 0.8346, 0.5863], ["C", 0.4964, 0.3307, 0.5854], ["C", 0.6625, 0.6639, 0.5866], ["C", 0.8306, 0.0026, 0.5864], ["C", 0.6656, 0.1665, 0.5858], ["C", 0.8319, 0.4996, 0.5876], ["C", 0.9978, 0.8319, 0.5853], ["C", 0.9972, 0.3312, 0.5859], ["Si", 0.1657, 0.666, 0.5451], ["Si", 0.3333, 0.9992, 0.5444], ["Si", 0.1658, 0.1667, 0.5441], ["Si", 0.3326, 0.4998, 0.5454], ["Si", 0.4991, 0.8336, 0.545], ["Si", 0.4995, 0.3331, 0.5442], ["Si", 0.6656, 0.6658, 0.5449], ["Si", 0.8329, 0.0011, 0.5446], ["Si", 0.6667, 0.1664, 0.5446], ["Si", 0.8334, 0.5002, 0.5451], ["Si", 0.9996, 0.8327, 0.5442], ["Si", 0.9995, 0.333, 0.5448], ["C", 0.1667, 0.5, 0.5311], ["C", 0.3333, 0.8333, 0.5311], ["C", 0.1667, 1.0, 0.5311], ["C", 0.3333, 0.3333, 0.5311], ["C", 0.5, 0.6667, 0.5311], ["C", 0.5, 0.1667, 0.5311], ["C", 0.6667, 0.5, 0.5311], ["C", 0.8333, 0.8333, 0.5311], ["C", 0.6667, 1.0, 0.5311], ["C", 0.8333, 0.3333, 0.5311], ["C", 0.0, 0.6667, 0.5311], ["C", 0.0, 0.1667, 0.5311], ["Si", 0.1667, 0.5, 0.4896], ["Si", 0.3333, 0.8333, 0.4896], ["Si", 0.1667, 1.0, 0.4896], ["Si", 0.3333, 0.3333, 0.4896], ["Si", 0.5, 0.6667, 0.4896], ["Si", 0.5, 0.1667, 0.4896], ["Si", 0.6667, 0.5, 0.4896], ["Si", 0.8333, 0.8333, 0.4896], ["Si", 0.6667, 1.0, 0.4896], ["Si", 0.8333, 0.3333, 0.4896], ["Si", 0.0, 0.6667, 0.4896], ["Si", 0.0, 0.1667, 0.4896], ["C", 0.1667, 0.6667, 0.4758], ["C", 0.3333, 0.0, 0.4758], ["C", 0.1667, 0.1667, 0.4758], ["C", 0.3333, 0.5, 0.4758], ["C", 0.5, 0.8333, 0.4758], ["C", 0.5, 0.3333, 0.4758], ["C", 0.6667, 0.6667, 0.4758], ["C", 0.8333, 0.0, 0.4758], ["C", 0.6667, 0.1667, 0.4758], ["C", 0.8333, 0.5, 0.4758], ["C", 0.0, 0.8333, 0.4758], ["C", 0.0, 0.3333, 0.4758], ["Si", 0.1667, 0.6667, 0.4345], ["Si", 0.3333, 0.0, 0.4345], ["Si", 0.1667, 0.1667, 0.4345], ["Si", 0.3333, 0.5, 0.4345], ["Si", 0.5, 0.8333, 0.4345], ["Si", 0.5, 0.3333, 0.4345], ["Si", 0.6667, 0.6667, 0.4345], ["Si", 0.8333, 0.0, 0.4345], ["Si", 0.6667, 0.1667, 0.4345], ["Si", 0.8333, 0.5, 0.4345], ["Si", 0.0, 0.8333, 0.4345], ["Si", 0.0, 0.3333, 0.4345], ["C", 1.0, 0.5, 0.4209], ["C", 0.1667, 0.8333, 0.4209], ["C", 0.0, 0.0, 0.4209], ["C", 0.1667, 0.3333, 0.4209], ["C", 0.3333, 0.6667, 0.4209], ["C", 0.3333, 0.1667, 0.4209], ["C", 0.5, 0.5, 0.4209], ["C", 0.6667, 0.8333, 0.4209], ["C", 0.5, 1.0, 0.4209], ["C", 0.6667, 0.3333, 0.4209], ["C", 0.8333, 0.6667, 0.4209], ["C", 0.8333, 0.1667, 0.4209], ["Si", 1.0, 0.5, 0.3794], ["Si", 0.1667, 0.8333, 0.3794], ["Si", 0.0, 0.0, 0.3794], ["Si", 0.1667, 0.3333, 0.3794], ["Si", 0.3333, 0.6667, 0.3794], ["Si", 0.3333, 0.1667, 0.3794], ["Si", 0.5, 0.5, 0.3794], ["Si", 0.6667, 0.8333, 0.3794], ["Si", 0.5, 1.0, 0.3794], ["Si", 0.6667, 0.3333, 0.3794], ["Si", 0.8333, 0.6667, 0.3794], ["Si", 0.8333, 0.1667, 0.3794], ["C", 0.1667, 0.6667, 0.3656], ["C", 0.3333, 0.0, 0.3656], ["C", 0.1667, 0.1667, 0.3656], ["C", 0.3333, 0.5, 0.3656], ["C", 0.5, 0.8333, 0.3656], ["C", 0.5, 0.3333, 0.3656], ["C", 0.6667, 0.6667, 0.3656], ["C", 0.8333, 0.0, 0.3656], ["C", 0.6667, 0.1667, 0.3656], ["C", 0.8333, 0.5, 0.3656], ["C", 0.0, 0.8333, 0.3656], ["C", 0.0, 0.3333, 0.3656], ["H", 0.1667, 0.6667, 0.3422], ["H", 0.3333, 0.0, 0.3422], ["H", 0.1667, 0.1667, 0.3422], ["H", 0.3333, 0.5, 0.3422], ["H", 0.5, 0.8333, 0.3422], ["H", 0.5, 0.3333, 0.3422], ["H", 0.6667, 0.6667, 0.3422], ["H", 0.8333, 0.0, 0.3422], ["H", 0.6667, 0.1667, 0.3422], ["H", 0.8333, 0.5, 0.3422], ["H", 0.0, 0.8333, 0.3422], ["H", 0.0, 0.3333, 0.3422], ["Si", 0.0034, 0.5047, 0.0032], ["Si", 0.1672, 0.8312, 0.9989], ["Si", 0.0066, 0.0051, 0.9972], ["Si", 0.1758, 0.3385, 0.9986], ["Si", 0.3396, 0.6711, 0.9985], ["Si", 0.3358, 0.1725, 0.9991], ["Si", 0.5026, 0.5062, 0.0011], ["Si", 0.6707, 0.8457, 0.0002], ["Si", 0.4976, 0.0052, 0.0009], ["Si", 0.6709, 0.3412, 0.9988], ["Si", 0.8363, 0.6711, 0.9993], ["Si", 0.8387, 0.1732, 0.0007], ["C", 0.1723, 0.6691, 0.0139], ["C", 0.3311, 0.0029, 0.0133], ["C", 0.1694, 0.1706, 0.0134], ["C", 0.3366, 0.5049, 0.0139], ["C", 0.5011, 0.8384, 0.014], ["C", 0.5031, 0.3381, 0.0138], ["C", 0.6694, 0.6746, 0.0132], ["C", 0.8402, 0.0065, 0.0135], ["C", 0.6696, 0.1724, 0.0135], ["C", 0.8369, 0.5047, 0.0143], ["C", 0.0028, 0.8368, 0.0127], ["C", 0.0067, 0.3377, 0.013], ["Si", 0.1677, 0.6671, 0.0553], ["Si", 0.3324, 0.0005, 0.0548], ["Si", 0.167, 0.1671, 0.0545], ["Si", 0.3338, 0.5007, 0.055], ["Si", 0.4999, 0.8337, 0.055], ["Si", 0.5002, 0.3337, 0.0549], ["Si", 0.6671, 0.6684, 0.0548], ["Si", 0.8348, 0.0008, 0.0548], ["Si", 0.667, 0.1677, 0.0549], ["Si", 0.8339, 0.5007, 0.0554], ["Si", 0.0006, 0.8344, 0.0543], ["Si", 0.0013, 0.3338, 0.0552], ["C", 0.1667, 0.5, 0.0688], ["C", 0.3333, 0.8333, 0.0688], ["C", 0.1667, 1.0, 0.0688], ["C", 0.3333, 0.3333, 0.0688], ["C", 0.5, 0.6667, 0.0688], ["C", 0.5, 0.1667, 0.0688], ["C", 0.6667, 0.5, 0.0688], ["C", 0.8333, 0.8333, 0.0688], ["C", 0.6667, 1.0, 0.0688], ["C", 0.8333, 0.3333, 0.0688], ["C", 0.0, 0.6667, 0.0688], ["C", 0.0, 0.1667, 0.0688], ["Si", 0.1667, 0.5, 0.1102], ["Si", 0.3333, 0.8333, 0.1102], ["Si", 0.1667, 1.0, 0.1102], ["Si", 0.3333, 0.3333, 0.1102], ["Si", 0.5, 0.6667, 0.1102], ["Si", 0.5, 0.1667, 0.1102], ["Si", 0.6667, 0.5, 0.1102], ["Si", 0.8333, 0.8333, 0.1102], ["Si", 0.6667, 1.0, 0.1102], ["Si", 0.8333, 0.3333, 0.1102], ["Si", 0.0, 0.6667, 0.1102], ["Si", 0.0, 0.1667, 0.1102], ["C", 0.1667, 0.6667, 0.124], ["C", 0.3333, 0.0, 0.124], ["C", 0.1667, 0.1667, 0.124], ["C", 0.3333, 0.5, 0.124], ["C", 0.5, 0.8333, 0.124], ["C", 0.5, 0.3333, 0.124], ["C", 0.6667, 0.6667, 0.124], ["C", 0.8333, 0.0, 0.124], ["C", 0.6667, 0.1667, 0.124], ["C", 0.8333, 0.5, 0.124], ["C", 0.0, 0.8333, 0.124], ["C", 0.0, 0.3333, 0.124], ["Si", 0.1667, 0.6667, 0.1654], ["Si", 0.3333, 0.0, 0.1654], ["Si", 0.1667, 0.1667, 0.1654], ["Si", 0.3333, 0.5, 0.1654], ["Si", 0.5, 0.8333, 0.1654], ["Si", 0.5, 0.3333, 0.1654], ["Si", 0.6667, 0.6667, 0.1654], ["Si", 0.8333, 0.0, 0.1654], ["Si", 0.6667, 0.1667, 0.1654], ["Si", 0.8333, 0.5, 0.1654], ["Si", 0.0, 0.8333, 0.1654], ["Si", 0.0, 0.3333, 0.1654], ["C", 1.0, 0.5, 0.179], ["C", 0.1667, 0.8333, 0.179], ["C", 0.0, 0.0, 0.179], ["C", 0.1667, 0.3333, 0.179], ["C", 0.3333, 0.6667, 0.179], ["C", 0.3333, 0.1667, 0.179], ["C", 0.5, 0.5, 0.179], ["C", 0.6667, 0.8333, 0.179], ["C", 0.5, 1.0, 0.179], ["C", 0.6667, 0.3333, 0.179], ["C", 0.8333, 0.6667, 0.179], ["C", 0.8333, 0.1667, 0.179], ["Si", 1.0, 0.5, 0.2205], ["Si", 0.1667, 0.8333, 0.2205], ["Si", 0.0, 0.0, 0.2205], ["Si", 0.1667, 0.3333, 0.2205], ["Si", 0.3333, 0.6667, 0.2205], ["Si", 0.3333, 0.1667, 0.2205], ["Si", 0.5, 0.5, 0.2205], ["Si", 0.6667, 0.8333, 0.2205], ["Si", 0.5, 1.0, 0.2205], ["Si", 0.6667, 0.3333, 0.2205], ["Si", 0.8333, 0.6667, 0.2205], ["Si", 0.8333, 0.1667, 0.2205], ["C", 0.1667, 0.6667, 0.2343], ["C", 0.3333, 0.0, 0.2343], ["C", 0.1667, 0.1667, 0.2343], ["C", 0.3333, 0.5, 0.2343], ["C", 0.5, 0.8333, 0.2343], ["C", 0.5, 0.3333, 0.2343], ["C", 0.6667, 0.6667, 0.2343], ["C", 0.8333, 0.0, 0.2343], ["C", 0.6667, 0.1667, 0.2343], ["C", 0.8333, 0.5, 0.2343], ["C", 0.0, 0.8333, 0.2343], ["C", 0.0, 0.3333, 0.2343], ["H", 0.1667, 0.6667, 0.2577], ["H", 0.3333, 0.0, 0.2577], ["H", 0.1667, 0.1667, 0.2577], ["H", 0.3333, 0.5, 0.2577], ["H", 0.5, 0.8333, 0.2577], ["H", 0.5, 0.3333, 0.2577], ["H", 0.6667, 0.6667, 0.2577], ["H", 0.8333, 0.0, 0.2577], ["H", 0.6667, 0.1667, 0.2577], ["H", 0.8333, 0.5, 0.2577], ["H", 0.0, 0.8333, 0.2577], ["H", 0.0, 0.3333, 0.2577], ["O", 0.3301, 0.678, 0.6357], ["La", 0.5111, 0.6005, 0.8208], ["O", 0.6858, 0.5471, 0.6885], ["Al", 0.2723, 0.4744, 0.7018], ["O", 0.1008, 0.4419, 0.6887], ["Al", 0.0078, 0.3127, 0.6593], ["O", 0.0935, 0.375, 0.838], ["O", 0.0637, 0.0653, 0.7383], ["O", 0.6764, 0.3653, 0.964], ["O", 0.6284, 0.1009, 0.8605], ["O", 0.4215, 0.8367, 0.7347], ["O", 0.8807, 0.6271, 0.746], ["La", 0.0282, 0.4236, 0.7536], ["O", 0.922, 0.7893, 0.8513], ["O", 0.1669, 0.8503, 0.6357], ["O", 0.0643, 0.7275, 0.9053], ["La", 0.3232, 0.2398, 0.8696], ["La", 0.3831, 0.8174, 0.6749], ["O", 0.7906, 0.5037, 0.8807], ["O", 0.9526, 0.1473, 0.6853], ["O", 0.1669, 0.8081, 0.9641], ["La", 0.1185, 0.869, 0.7345], ["O", 0.8076, 0.2202, 0.7652], ["O", 0.537, 0.0873, 0.7889], ["O", 0.5909, 0.3809, 0.7394], ["La", 0.916, 0.6406, 0.8049], ["O", 0.6954, 0.6498, 0.9153], ["O", 0.4399, 0.6254, 0.6896], ["Al", 0.6999, 0.9864, 0.8519], ["O", 0.8009, 0.362, 0.8163], ["O", 0.0793, 0.2613, 0.7787], ["O", 0.2874, 0.5241, 0.7397], ["O", 0.6424, 0.3149, 0.6349], ["La", 0.3455, 0.8542, 0.7934], ["La", 0.3178, 0.2631, 0.7568], ["Al", 0.4793, 0.3089, 0.6501], ["O", 0.5021, 0.0146, 0.9654], ["O", 0.5026, 0.505, 0.9644], ["O", 0.8406, 0.6902, 0.6362], ["La", 0.2116, 0.9636, 0.9255], ["O", 0.2459, 0.2854, 0.9121], ["Al", 0.8212, 0.8372, 0.6493], ["La", 0.1378, 0.5817, 0.9296], ["O", 0.6696, 0.8788, 0.9647], ["O", 0.9857, 0.3612, 0.9083], ["O", 0.9962, 0.4738, 0.6366], ["O", 0.4889, 0.4655, 0.636], ["La", 0.5751, 0.0947, 0.7374], ["O", 0.1227, 0.8398, 0.7852], ["Al", 0.6647, 0.0408, 0.9519], ["La", 0.5411, 0.7326, 0.9239], ["Al", 0.6343, 0.3756, 0.7023], ["O", 0.603, 0.6575, 0.7361], ["O", 0.8347, 0.1735, 0.9647], ["La", 0.858, 0.3297, 0.8655], ["O", 0.6841, 0.5959, 0.7897], ["O", 0.2575, 0.3033, 0.7051], ["O", 0.3745, 0.8638, 0.8933], ["Al", 0.6174, 0.661, 0.6973], ["O", 0.1086, 0.575, 0.7918], ["O", 0.3418, 0.0725, 0.745], ["O", 0.1376, 0.3086, 0.636], ["O", 0.5218, 0.474, 0.8608], ["Al", 0.9823, 0.9763, 0.8588], ["O", 0.7562, 0.0547, 0.8155], ["O", 0.9938, 0.9829, 0.6345], ["O", 0.097, 0.0268, 0.8892], ["O", 0.1538, 0.7419, 0.6961], ["O", 0.8267, 0.1926, 0.6379], ["Al", 0.6325, 0.5042, 0.8904], ["O", 0.0247, 0.5957, 0.8491], ["Al", 0.1408, 0.2724, 0.8153], ["O", 0.7664, 0.837, 0.6857], ["O", 0.513, 0.0255, 0.6364], ["Al", 0.9535, 0.6731, 0.875], ["Al", 0.7183, 0.1908, 0.8005], ["O", 0.4768, 0.7319, 0.7837], ["Al", 0.3814, 0.737, 0.8708], ["O", 0.3275, 0.6012, 0.8975], ["Al", 0.1344, 0.5488, 0.829], ["Al", 0.7769, 0.0074, 0.6971], ["Al", 0.0984, 0.1353, 0.7024], ["Al", 0.4532, 0.6941, 0.7464], ["O", 0.3106, 0.6884, 0.8355], ["O", 0.0848, 0.1001, 0.8302], ["O", 0.7421, 0.985, 0.734], ["La", 0.0007, 0.1605, 0.9226], ["O", 0.347, 0.6697, 0.9629], ["O", 0.3382, 0.1851, 0.9634], ["O", 0.1269, 0.0037, 0.6858], ["O", 0.8596, 0.0324, 0.8707], ["O", 0.7682, 0.3326, 0.6893], ["La", 0.8763, 0.0274, 0.7733], ["Al", 0.6949, 0.5667, 0.7522], ["Al", 0.3598, 0.3391, 0.9429], ["O", 0.3173, 0.1584, 0.634], ["O", 0.6491, 0.0252, 0.9149], ["Al", 0.5201, 0.0411, 0.8921], ["O", 0.1947, 0.345, 0.9631], ["O", 0.5258, 0.3902, 0.9198], ["La", 0.9486, 0.5868, 0.675], ["O", 0.3297, 0.3562, 0.8088], ["O", 0.4941, 0.2339, 0.6825], ["O", 0.5674, 0.8047, 0.8599], ["O", 0.6367, 0.0381, 0.6853], ["Al", 0.6626, 0.1788, 0.6596], ["O", 0.0172, 0.0121, 0.9618], ["Al", 0.162, 0.0016, 0.6499], ["O", 0.6745, 0.8396, 0.634], ["O", 0.418, 0.1264, 0.8946], ["O", 0.8193, 0.6548, 0.9645], ["Al", 0.6678, 0.5135, 0.9462]]}, "structure_after_r2scan": {"lattice_angstrom": [[9.228, 5.328, 0.0], [-9.228, 5.328, 0.0], [0.0, 0.0, 45.684]], "sites_fractional": [["Si", 0.0002, 0.4927, 0.601], ["Si", 0.1673, 0.8307, 0.5991], ["Si", 0.9988, 0.9972, 0.5975], ["Si", 0.1616, 0.328, 0.6011], ["Si", 0.3317, 0.6632, 0.6002], ["Si", 0.3338, 0.1657, 0.5981], ["Si", 0.4948, 0.493, 0.6004], ["Si", 0.6638, 0.8315, 0.5987], ["Si", 0.5021, 0.0014, 0.6002], ["Si", 0.6639, 0.3293, 0.5989], ["Si", 0.8328, 0.6641, 0.5996], ["Si", 0.8316, 0.1685, 0.6009], ["C", 0.1639, 0.6627, 0.5867], ["C", 0.3339, 0.9985, 0.5859], ["C", 0.1661, 0.1644, 0.586], ["C", 0.3299, 0.4954, 0.5868], ["C", 0.4983, 0.8325, 0.5862], ["C", 0.4992, 0.3305, 0.5851], ["C", 0.664, 0.6625, 0.5865], ["C", 0.833, 0.0012, 0.5865], ["C", 0.6671, 0.1656, 0.5857], ["C", 0.8335, 0.4974, 0.5874], ["C", 0.9993, 0.8302, 0.5852], ["C", 0.9982, 0.3295, 0.5859], ["Si", 0.1658, 0.6656, 0.5451], ["Si", 0.3338, 0.9997, 0.5447], ["Si", 0.1666, 0.1666, 0.5446], ["Si", 0.3324, 0.499, 0.5453], ["Si", 0.4995, 0.8332, 0.545], ["Si", 0.4997, 0.3327, 0.5443], ["Si", 0.6657, 0.6654, 0.545], ["Si", 0.8334, 0.0011, 0.5448], ["Si", 0.667, 0.1663, 0.5447], ["Si", 0.8337, 0.4997, 0.5452], ["Si", 0.9998, 0.8324, 0.5443], ["Si", 0.9996, 0.3327, 0.5449], ["C", 0.1667, 0.5, 0.5311], ["C", 0.3333, 0.8333, 0.5311], ["C", 0.1667, 1.0, 0.5311], ["C", 0.3333, 0.3333, 0.5311], ["C", 0.5, 0.6667, 0.5311], ["C", 0.5, 0.1667, 0.5311], ["C", 0.6667, 0.5, 0.5311], ["C", 0.8333, 0.8333, 0.5311], ["C", 0.6667, 1.0, 0.5311], ["C", 0.8333, 0.3333, 0.5311], ["C", 0.0, 0.6667, 0.5311], ["C", 0.0, 0.1667, 0.5311], ["Si", 0.1667, 0.5, 0.4896], ["Si", 0.3333, 0.8333, 0.4896], ["Si", 0.1667, 1.0, 0.4896], ["Si", 0.3333, 0.3333, 0.4896], ["Si", 0.5, 0.6667, 0.4896], ["Si", 0.5, 0.1667, 0.4896], ["Si", 0.6667, 0.5, 0.4896], ["Si", 0.8333, 0.8333, 0.4896], ["Si", 0.6667, 1.0, 0.4896], ["Si", 0.8333, 0.3333, 0.4896], ["Si", 0.0, 0.6667, 0.4896], ["Si", 0.0, 0.1667, 0.4896], ["C", 0.1667, 0.6667, 0.4758], ["C", 0.3333, 0.0, 0.4758], ["C", 0.1667, 0.1667, 0.4758], ["C", 0.3333, 0.5, 0.4758], ["C", 0.5, 0.8333, 0.4758], ["C", 0.5, 0.3333, 0.4758], ["C", 0.6667, 0.6667, 0.4758], ["C", 0.8333, 0.0, 0.4758], ["C", 0.6667, 0.1667, 0.4758], ["C", 0.8333, 0.5, 0.4758], ["C", 0.0, 0.8333, 0.4758], ["C", 0.0, 0.3333, 0.4758], ["Si", 0.1667, 0.6667, 0.4345], ["Si", 0.3333, 0.0, 0.4345], ["Si", 0.1667, 0.1667, 0.4345], ["Si", 0.3333, 0.5, 0.4345], ["Si", 0.5, 0.8333, 0.4345], ["Si", 0.5, 0.3333, 0.4345], ["Si", 0.6667, 0.6667, 0.4345], ["Si", 0.8333, 0.0, 0.4345], ["Si", 0.6667, 0.1667, 0.4345], ["Si", 0.8333, 0.5, 0.4345], ["Si", 0.0, 0.8333, 0.4345], ["Si", 0.0, 0.3333, 0.4345], ["C", 1.0, 0.5, 0.4209], ["C", 0.1667, 0.8333, 0.4209], ["C", 0.0, 0.0, 0.4209], ["C", 0.1667, 0.3333, 0.4209], ["C", 0.3333, 0.6667, 0.4209], ["C", 0.3333, 0.1667, 0.4209], ["C", 0.5, 0.5, 0.4209], ["C", 0.6667, 0.8333, 0.4209], ["C", 0.5, 1.0, 0.4209], ["C", 0.6667, 0.3333, 0.4209], ["C", 0.8333, 0.6667, 0.4209], ["C", 0.8333, 0.1667, 0.4209], ["Si", 1.0, 0.5, 0.3794], ["Si", 0.1667, 0.8333, 0.3794], ["Si", 0.0, 0.0, 0.3794], ["Si", 0.1667, 0.3333, 0.3794], ["Si", 0.3333, 0.6667, 0.3794], ["Si", 0.3333, 0.1667, 0.3794], ["Si", 0.5, 0.5, 0.3794], ["Si", 0.6667, 0.8333, 0.3794], ["Si", 0.5, 1.0, 0.3794], ["Si", 0.6667, 0.3333, 0.3794], ["Si", 0.8333, 0.6667, 0.3794], ["Si", 0.8333, 0.1667, 0.3794], ["C", 0.1667, 0.6667, 0.3656], ["C", 0.3333, 0.0, 0.3656], ["C", 0.1667, 0.1667, 0.3656], ["C", 0.3333, 0.5, 0.3656], ["C", 0.5, 0.8333, 0.3656], ["C", 0.5, 0.3333, 0.3656], ["C", 0.6667, 0.6667, 0.3656], ["C", 0.8333, 0.0, 0.3656], ["C", 0.6667, 0.1667, 0.3656], ["C", 0.8333, 0.5, 0.3656], ["C", 0.0, 0.8333, 0.3656], ["C", 0.0, 0.3333, 0.3656], ["H", 0.1667, 0.6667, 0.3422], ["H", 0.3333, 0.0, 0.3422], ["H", 0.1667, 0.1667, 0.3422], ["H", 0.3333, 0.5, 0.3422], ["H", 0.5, 0.8333, 0.3422], ["H", 0.5, 0.3333, 0.3422], ["H", 0.6667, 0.6667, 0.3422], ["H", 0.8333, 0.0, 0.3422], ["H", 0.6667, 0.1667, 0.3422], ["H", 0.8333, 0.5, 0.3422], ["H", 0.0, 0.8333, 0.3422], ["H", 0.0, 0.3333, 0.3422], ["Si", 0.0005, 0.5029, 0.008], ["Si", 0.1642, 0.8352, 0.9998], ["Si", 0.9991, 0.9997, 0.9996], ["Si", 0.1682, 0.334, 0.9986], ["Si", 0.3384, 0.6693, 0.9982], ["Si", 0.3336, 0.169, 0.999], ["Si", 0.5027, 0.5015, 0.9994], ["Si", 0.667, 0.8408, 0.0006], ["Si", 0.4959, 0.0026, 0.0005], ["Si", 0.6708, 0.3362, 0.0], ["Si", 0.8354, 0.6718, 0.0006], ["Si", 0.8322, 0.1667, 0.9999], ["C", 0.1699, 0.6687, 0.0134], ["C", 0.3313, 0.0025, 0.0137], ["C", 0.1672, 0.1684, 0.0132], ["C", 0.3354, 0.5011, 0.0125], ["C", 0.4986, 0.8361, 0.014], ["C", 0.5022, 0.3353, 0.0133], ["C", 0.6658, 0.6706, 0.0131], ["C", 0.8346, 0.0031, 0.0144], ["C", 0.6668, 0.1686, 0.0138], ["C", 0.8345, 0.5035, 0.0151], ["C", 0.9999, 0.8348, 0.0144], ["C", 0.0002, 0.3341, 0.0131], ["Si", 0.1679, 0.6674, 0.0556], ["Si", 0.3327, 0.0009, 0.0548], ["Si", 0.1672, 0.1669, 0.0545], ["Si", 0.3343, 0.5, 0.0543], ["Si", 0.4997, 0.8334, 0.0549], ["Si", 0.4997, 0.3331, 0.0547], ["Si", 0.6661, 0.6678, 0.0547], ["Si", 0.8332, 0.0002, 0.0551], ["Si", 0.6662, 0.1665, 0.0549], ["Si", 0.8331, 0.5005, 0.0562], ["Si", 0.0, 0.8341, 0.0551], ["Si", 0.9998, 0.3324, 0.0556], ["C", 0.1667, 0.5, 0.0688], ["C", 0.3333, 0.8333, 0.0688], ["C", 0.1667, 1.0, 0.0688], ["C", 0.3333, 0.3333, 0.0688], ["C", 0.5, 0.6667, 0.0688], ["C", 0.5, 0.1667, 0.0688], ["C", 0.6667, 0.5, 0.0688], ["C", 0.8333, 0.8333, 0.0688], ["C", 0.6667, 1.0, 0.0688], ["C", 0.8333, 0.3333, 0.0688], ["C", 0.0, 0.6667, 0.0688], ["C", 0.0, 0.1667, 0.0688], ["Si", 0.1667, 0.5, 0.1102], ["Si", 0.3333, 0.8333, 0.1102], ["Si", 0.1667, 1.0, 0.1102], ["Si", 0.3333, 0.3333, 0.1102], ["Si", 0.5, 0.6667, 0.1102], ["Si", 0.5, 0.1667, 0.1102], ["Si", 0.6667, 0.5, 0.1102], ["Si", 0.8333, 0.8333, 0.1102], ["Si", 0.6667, 1.0, 0.1102], ["Si", 0.8333, 0.3333, 0.1102], ["Si", 0.0, 0.6667, 0.1102], ["Si", 0.0, 0.1667, 0.1102], ["C", 0.1667, 0.6667, 0.124], ["C", 0.3333, 0.0, 0.124], ["C", 0.1667, 0.1667, 0.124], ["C", 0.3333, 0.5, 0.124], ["C", 0.5, 0.8333, 0.124], ["C", 0.5, 0.3333, 0.124], ["C", 0.6667, 0.6667, 0.124], ["C", 0.8333, 0.0, 0.124], ["C", 0.6667, 0.1667, 0.124], ["C", 0.8333, 0.5, 0.124], ["C", 0.0, 0.8333, 0.124], ["C", 0.0, 0.3333, 0.124], ["Si", 0.1667, 0.6667, 0.1654], ["Si", 0.3333, 0.0, 0.1654], ["Si", 0.1667, 0.1667, 0.1654], ["Si", 0.3333, 0.5, 0.1654], ["Si", 0.5, 0.8333, 0.1654], ["Si", 0.5, 0.3333, 0.1654], ["Si", 0.6667, 0.6667, 0.1654], ["Si", 0.8333, 0.0, 0.1654], ["Si", 0.6667, 0.1667, 0.1654], ["Si", 0.8333, 0.5, 0.1654], ["Si", 0.0, 0.8333, 0.1654], ["Si", 0.0, 0.3333, 0.1654], ["C", 1.0, 0.5, 0.179], ["C", 0.1667, 0.8333, 0.179], ["C", 0.0, 0.0, 0.179], ["C", 0.1667, 0.3333, 0.179], ["C", 0.3333, 0.6667, 0.179], ["C", 0.3333, 0.1667, 0.179], ["C", 0.5, 0.5, 0.179], ["C", 0.6667, 0.8333, 0.179], ["C", 0.5, 1.0, 0.179], ["C", 0.6667, 0.3333, 0.179], ["C", 0.8333, 0.6667, 0.179], ["C", 0.8333, 0.1667, 0.179], ["Si", 1.0, 0.5, 0.2205], ["Si", 0.1667, 0.8333, 0.2205], ["Si", 0.0, 0.0, 0.2205], ["Si", 0.1667, 0.3333, 0.2205], ["Si", 0.3333, 0.6667, 0.2205], ["Si", 0.3333, 0.1667, 0.2205], ["Si", 0.5, 0.5, 0.2205], ["Si", 0.6667, 0.8333, 0.2205], ["Si", 0.5, 1.0, 0.2205], ["Si", 0.6667, 0.3333, 0.2205], ["Si", 0.8333, 0.6667, 0.2205], ["Si", 0.8333, 0.1667, 0.2205], ["C", 0.1667, 0.6667, 0.2343], ["C", 0.3333, 0.0, 0.2343], ["C", 0.1667, 0.1667, 0.2343], ["C", 0.3333, 0.5, 0.2343], ["C", 0.5, 0.8333, 0.2343], ["C", 0.5, 0.3333, 0.2343], ["C", 0.6667, 0.6667, 0.2343], ["C", 0.8333, 0.0, 0.2343], ["C", 0.6667, 0.1667, 0.2343], ["C", 0.8333, 0.5, 0.2343], ["C", 0.0, 0.8333, 0.2343], ["C", 0.0, 0.3333, 0.2343], ["H", 0.1667, 0.6667, 0.2577], ["H", 0.3333, 0.0, 0.2577], ["H", 0.1667, 0.1667, 0.2577], ["H", 0.3333, 0.5, 0.2577], ["H", 0.5, 0.8333, 0.2577], ["H", 0.5, 0.3333, 0.2577], ["H", 0.6667, 0.6667, 0.2577], ["H", 0.8333, 0.0, 0.2577], ["H", 0.6667, 0.1667, 0.2577], ["H", 0.8333, 0.5, 0.2577], ["H", 0.0, 0.8333, 0.2577], ["H", 0.0, 0.3333, 0.2577], ["O", 0.3303, 0.6661, 0.6351], ["La", 0.5494, 0.5719, 0.8165], ["O", 0.6236, 0.4814, 0.6823], ["Al", 0.2734, 0.4585, 0.7002], ["O", 0.0997, 0.4247, 0.6897], ["Al", 0.0027, 0.3063, 0.659], ["O", 0.1245, 0.3337, 0.8386], ["O", 0.0765, 0.0488, 0.7363], ["O", 0.6919, 0.3603, 0.9652], ["O", 0.6873, 0.078, 0.8578], ["O", 0.4177, 0.8117, 0.7395], ["O", 0.887, 0.6265, 0.7264], ["La", 0.0475, 0.3816, 0.7555], ["O", 0.9893, 0.7677, 0.8546], ["O", 0.1731, 0.8474, 0.6352], ["O", 0.1194, 0.6821, 0.9072], ["La", 0.3599, 0.2316, 0.8706], ["La", 0.3944, 0.8145, 0.6719], ["O", 0.8398, 0.4805, 0.8791], ["O", 0.9517, 0.126, 0.6857], ["O", 0.1636, 0.8276, 0.9652], ["La", 0.1456, 0.8566, 0.7335], ["O", 0.825, 0.1791, 0.7639], ["O", 0.5672, 0.044, 0.7911], ["O", 0.6216, 0.3693, 0.7394], ["La", 0.9499, 0.6097, 0.8085], ["O", 0.751, 0.6304, 0.9125], ["O", 0.4397, 0.6199, 0.6908], ["Al", 0.7557, 0.9595, 0.8501], ["O", 0.8374, 0.3343, 0.8135], ["O", 0.1004, 0.2177, 0.7801], ["O", 0.2992, 0.4959, 0.7392], ["O", 0.6455, 0.3135, 0.6349], ["La", 0.3669, 0.815, 0.7936], ["La", 0.336, 0.2542, 0.7539], ["Al", 0.5, 0.3262, 0.6542], ["O", 0.5011, 0.0099, 0.9646], ["O", 0.5158, 0.4944, 0.9618], ["O", 0.842, 0.6813, 0.6361], ["La", 0.274, 0.9169, 0.9233], ["O", 0.2868, 0.3085, 0.9129], ["Al", 0.8271, 0.8303, 0.6482], ["La", 0.1927, 0.514, 0.9258], ["O", 0.6637, 0.8656, 0.9648], ["O", 0.0038, 0.3096, 0.9068], ["O", 0.9982, 0.4701, 0.6368], ["O", 0.485, 0.4626, 0.6352], ["La", 0.5866, 0.0689, 0.7388], ["O", 0.1322, 0.7902, 0.7828], ["Al", 0.6583, 0.0233, 0.9502], ["La", 0.6173, 0.7375, 0.9206], ["Al", 0.647, 0.3519, 0.7021], ["O", 0.6082, 0.6254, 0.7328], ["O", 0.8228, 0.159, 0.964], ["La", 0.8991, 0.3025, 0.864], ["O", 0.7532, 0.6128, 0.7842], ["O", 0.2642, 0.2883, 0.7015], ["O", 0.3976, 0.8574, 0.872], ["Al", 0.6106, 0.6325, 0.6939], ["O", 0.1376, 0.5413, 0.7925], ["O", 0.3631, 0.0642, 0.7465], ["O", 0.135, 0.304, 0.6361], ["O", 0.5723, 0.4546, 0.8583], ["Al", 0.0381, 0.9494, 0.8631], ["O", 0.814, 0.0339, 0.8147], ["O", 0.9995, 0.979, 0.6346], ["O", 0.1511, 0.0104, 0.8946], ["O", 0.1764, 0.7375, 0.6948], ["O", 0.8263, 0.1864, 0.6378], ["Al", 0.6829, 0.4835, 0.888], ["O", 0.0784, 0.5659, 0.8499], ["Al", 0.1715, 0.2316, 0.8156], ["O", 0.7645, 0.8093, 0.6844], ["O", 0.5166, 0.0186, 0.6359], ["Al", 0.0121, 0.6426, 0.8767], ["Al", 0.7509, 0.1553, 0.8006], ["O", 0.509, 0.7044, 0.7813], ["Al", 0.433, 0.7197, 0.8652], ["O", 0.4035, 0.6192, 0.897], ["Al", 0.1743, 0.508, 0.828], ["Al", 0.7759, 0.9828, 0.6956], ["Al", 0.1033, 0.1186, 0.7004], ["Al", 0.4657, 0.6714, 0.744], ["O", 0.3562, 0.6285, 0.8327], ["O", 0.1457, 0.0804, 0.8361], ["O", 0.731, 0.9405, 0.732], ["La", 0.0395, 0.1284, 0.925], ["O", 0.3436, 0.6701, 0.9629], ["O", 0.3397, 0.1778, 0.9629], ["O", 0.1346, 0.9873, 0.685], ["O", 0.8976, 0.985, 0.8732], ["O", 0.7872, 0.3275, 0.6876], ["La", 0.8796, 0.9775, 0.769], ["Al", 0.7267, 0.5633, 0.747], ["Al", 0.4116, 0.3284, 0.9395], ["O", 0.3285, 0.1635, 0.6354], ["O", 0.6285, 0.9776, 0.9136], ["Al", 0.5477, 0.0182, 0.883], ["O", 0.161, 0.3339, 0.9633], ["O", 0.5682, 0.3771, 0.9179], ["La", 0.9605, 0.5876, 0.6762], ["O", 0.3606, 0.3321, 0.8066], ["O", 0.513, 0.2033, 0.6815], ["O", 0.6172, 0.7806, 0.8556], ["O", 0.6432, 0.0266, 0.6853], ["Al", 0.6588, 0.1703, 0.6599], ["O", 0.9916, 0.9924, 0.9647], ["Al", 0.1731, 0.001, 0.649], ["O", 0.6808, 0.8386, 0.6341], ["O", 0.4675, 0.1192, 0.8913], ["O", 0.8224, 0.6566, 0.9659], ["Al", 0.701, 0.5074, 0.9454]]}, "definitions": "The barrier for holes is the channel's valence edge less the insulator's, and that for electrons is the insulator's conduction edge less the channel's. By our own rule, the glass's valence edge passes over one filled level for every 20 anions, which in oxides usually puts it 0.2 to 0.7 eV under the highest, and with nitrogen can put it further. Its conduction edge passes over up to as many empty levels that are spread over fewer than ten atoms.", "run_times": ["r²SCAN and HSE06 on the channel's crystal (8 atoms): 8 s on 16 vCPUs (Intel Xeon).", "melt, quench and vibrations of the glass with PET-MAD, 6 runs (105 atoms): 1,071 to 1,302 s each on 4 vCPUs (Intel Xeon).", "r²SCAN relaxation of the glass in the DFT code, 6 runs (105 atoms): 210 to 512 s each on 16 vCPUs (AMD EPYC, Intel Xeon).", "levels of the glass in the DFT code, once with HSE06 and twice with dielectric-dependent PBE0, 6 runs (105 atoms): 208 to 375 s each on 16 vCPUs (AMD EPYC).", "melt and quench of the insulator on the channel with PET-MAD, 10 runs (280 atoms): 1,265 to 1,733 s each on 16 vCPUs (AMD EPYC).", "r²SCAN relaxation of the stack in the DFT code, 10 runs (376 atoms): 306 to 637 s each on 16 vCPUs (Intel Xeon)."]}